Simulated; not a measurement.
{"formula": "Cs3In2Br7", "space_group": "I4/mmm", "property": "plasma frequency and Fermi velocity", "method": {"name": "r²SCAN+rVV10", "program": "The DFT code and BoltzTraP2 26.3.1", "known_error": "In our tests on 28 metals, its plasma frequencies missed the measured ones by 13% in the median and were mostly too high, most of all in the magnets Fe and FeSn, at 1.7 and 2.6 times the measured."}, "notes": ["BoltzTraP2 interpolated the bands from 157 irreducible k-points. The sums over the Fermi surface are at 300 K, without spin–orbit coupling. The plasma frequency is Drude's, unscreened. All electrons are taken to have one mean free path λ, which isn't calculated. Correlations that make electrons heavier are left out."], "caution": "Some of these results are doubtful; see the notes after them.", "values": {"plasma_frequency_eV": 2.34, "rms_fermi_velocity_1e5_m_per_s": 6.8, "resistivity_times_mean_free_path_1e-16_ohm_m2": 64.3, "lowest_plasma_frequency_eV": 0.05, "highest_plasma_frequency_eV": 2.86, "resistivity_times_mean_free_path_along_best_axis_1e-16_ohm_m2": 42.9, "resistivity_times_mean_free_path_along_worst_axis_1e-16_ohm_m2": null}, "structure": {"cell": {"a": 5.615, "c": 29.085}, "sites": [["Cs", "2a", 0, 0, 0], ["Cs", "4e", 0, 0, 0.181], ["In", "4e", 0, 0, 0.401], ["Br", "2b", 0, 0, 0.5], ["Br", "4e", 0, 0, 0.3033], ["Br", "8g", 0, 0.5, 0.096]], "relaxed_in": "r²SCAN+rVV10", "starting_structure": "a calculated one from the Alexandria database"}, "ground_state": {"method": "r²SCAN+rVV10", "program": "dft", "energy_above_hull_meV_per_atom": 43, "magnetic_order": "none"}, "notes_on_the_results": {"notes": ["The plasma frequency is 2.86 eV in the ab plane and 0.05 along c, with a root mean square of 2.34. On their own k-mesh, these sums have 0.17 states per eV and atom at the Fermi level.", "The resistivity times λ is 42.9 × 10⁻¹⁶ Ω m² in the ab plane and over 100000 along c, with a harmonic mean of 64.3. A product of over 999 isn't given as a value, since it is only rough, and the k-mesh's noise can make it far too low.", "A plasma frequency under 0.2 eV may be mostly the k-mesh's noise.", "The remaining notes are on the crystal's structure and ground state.", "In our runs, under 1% of the halogen-rich crystals that began from a measured structure were metals without moments. So the real crystal may distort, split its valences or take moments, and have a gap, though HSE06 seldom opened one in such a metal's own structure."]}, "run_times": {"this_property": ["r²SCAN+rVV10 single point with band energies, 5 runs (12 atoms, 100 k-points): from 11 s (bands at 30 k-points) to 17 s (bands at 157 k-points) on 16 vCPUs, summing to 68 s.", "BoltzTraP2, band interpolation and Boltzmann transport, 3 runs (12 atoms, 2 bands): from 2 s (30 irreducible k-points) to 3 s (65 irreducible k-points) on 4 vCPUs (AMD EPYC), summing to 7 s.", "Together these used 19 vCPU-minutes."]}}